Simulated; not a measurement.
{"formula": "RbLiPbSe2", "space_group": "C2/m", "property": "effective masses", "method": {"name": "r²SCAN+rVV10 without spin–orbit coupling or phonons, as the bare bands' conductivity masses, averaged over each edge's carriers at 300 K", "program": "The DFT code and BoltzTraP2 26.3.1", "known_error": "Without spin–orbit coupling, masses in compounds of Tl, Pb, Bi, Po or At can be far off, and in our tests on two lead chalcogenides were about four times the measured ones or more."}, "notes": ["The layers lie in the bc plane.", "A carrier's mass is the harmonic mean over directions.", "The distance to the next band is the least at one k-point, among the states within 0.1 eV of the edge.", "Spin–orbit coupling on its heavy atoms can change the masses markedly.", "Coordinates of k are in the reciprocal axes of the conventional cell.", "The remaining notes are on the crystal's structure and ground state.", "Without spin–orbit coupling, the gap in r²SCAN+rVV10 of a compound of Pb, Bi or Po can be far wider than the real one, as it is in PbTe and Bi₂Te₃.", "With spin–orbit coupling a gap in r²SCAN+rVV10 is usually too narrow, so it needn't be nearer the real one than the gap without."], "values": {"electron_mass_mₑ": 0.37, "electron_masses_by_direction_mₑ": {"along b": 0.21, "at 26° from [101]": 0.45, "along [10−1]": 0.76}, "electron_mass_within_layers_mₑ": 0.3, "electron_density_of_states_mass_mₑ": 0.4, "effective_density_of_conduction_states_at_300_K_per_cm3": 6.4e+18, "conduction_bottom_at": "zone-boundary point k = (1, 0, 0)", "distance_to_the_next_conduction_band_eV": 0.96, "hole_mass_mₑ": 2.0, "hole_masses_by_direction_mₑ": {"along b": 1.3, "at 5° from a": 1.6, "at 5° from the normal to the ab plane": 12}, "hole_mass_within_layers_mₑ": 2.3, "hole_density_of_states_mass_mₑ": 4.3, "effective_density_of_valence_states_at_300_K_per_cm3": 2.2e+20, "valence_top_at": "near k = (1, 0.17, 0)", "distance_to_the_next_valence_band_eV": 0.17}, "structure": {"cell": {"a": 15.249, "b": 4.403, "c": 9.366, "beta": 87.24}, "sites": [["Rb", "4i", 0.1765, 0, 0.1919], ["Li", "4i", 0.193, 0, 0.5707], ["Pb", "4i", 0.4531, 0, 0.2678], ["Se", "4i", 0.1465, 0, 0.8381], ["Se", "4i", 0.3629, 0, 0.5296]], "relaxed_in": "r²SCAN+rVV10", "starting_structure": "a calculated one from the Alexandria database"}, "ground_state": {"method": "r²SCAN+rVV10", "program": "dft", "energy_above_hull_meV_per_atom": 42, "magnetic_order": "none"}, "run_times": {"this_property": ["r²SCAN+rVV10 single point with band energies, 5 runs (10 atoms, 30 k-points): from 6 s (bands at 58 k-points) to 14 s (bands at 288 k-points) on 16 vCPUs, summing to 54 s.", "BoltzTraP2, band interpolation and Boltzmann transport (10 atoms, 4 bands, 568 irreducible k-points): 6 s on 4 vCPUs (AMD EPYC).", "Together these used 15 vCPU-minutes."]}}